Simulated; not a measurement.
{"formula": "CoIn5", "space_group": "I4/mcm", "property": "altermagnetism and spin splitting", "method": {"name": "r²SCAN", "program": "dft", "known_error": "Its classing of a given order agreed with a second analysis for all 137 antiferromagnets in our tests, so it is as sure as the calculated order and structure."}, "notes": ["In the calculated order, spins are opposed in all of the Co–Co pairs at 5.01 Å and in none at 5.30 Å. The real crystal's pattern can be another.", "The remaining notes are on the crystal's structure and ground state.", "r²SCAN puts the magnetic metals Cr, Fe and Co too low in energy beside many of their compounds, so one that has been made can seem unstable, most of all where that element is among its competing phases."], "caution": "The crystal's structure or ground state is in some doubt; see the notes after the results.", "structure": {"cell": {"a": 7.08, "c": 10.592}, "sites": [["Co", "4a", 0, 0, 0.25], ["In", "4c", 0, 0, 0], ["In", "16l", 0.1552, 0.6552, 0.1447]], "relaxed_in": "r²SCAN", "starting_structure": "a guess, made by putting other elements into a structure that a learned potential had relaxed, and scaling its cell"}, "values": {"is_altermagnet": false, "largest_spin_moment_within_a_sphere_μB": 1.07}, "ground_state": {"method": "r²SCAN", "program": "dft", "energy_above_hull_meV_per_atom": 65, "magnetic_order": "antiferromagnetic"}, "notes_on_the_results": {"notes": ["It isn't an altermagnet, since a translation takes one spin's atoms to the other's, which makes the two spins' bands the same at every k-point. None of the orders that were searched is one.", "The remaining notes are on the crystal's structure and ground state.", "Only some starts reach its moments, and DFT often gives such a metal moments that the real one lacks, so this one's may not be real."]}}